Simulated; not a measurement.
{"formula": "Ca2Zn5Al3", "space_group": "Ibam", "property": "relaxed structure and formation energy", "method": {"name": "r²SCAN", "program": "dft", "known_error": "On alloys and other crystals with few anions or none in our tests, it missed measured formation enthalpies by 0.05 eV per atom and volumes by 1.5% on average. Its competing phases and elements may have used any of our builds. Put on one zero, their energies agreed within 0.13 meV per atom in nine of ten, but about one magnetic run in fifty ended in another state."}, "notes": ["A learned potential took the relaxation's first steps, and DFT finished it. No distortion of lower symmetry was looked for, except any that an order of spins or orbitals brings, so the crystal may be unstable against one.", "The hull is built from a list of measured and predicted phases of these elements, in the same method. Most of those were relaxed by a learned potential and then loosely by DFT, which in a few left the potential's cell as it was.", "The states at the Fermi level are averaged over about 0.1 eV.", "A label such as Zn1 counts that element's sites, in the structure's order.", "The formation energy is relative to fcc Ca, hcp Zn and fcc Al.", "Our list of phases has no other structure of this formula, so none was compared."], "structure": {"cell": {"a": 10.879, "b": 11.868, "c": 5.933}, "sites": [["Ca", "8j", 0.2454, 0.1245, 0], ["Zn", "4a", 0, 0, 0.25], ["Zn", "8g", 0, 0.2608, 0.25], ["Zn", "8j", 0.1411, 0.3766, 0], ["Al", "4b", 0.5, 0, 0.25], ["Al", "8j", 0.129, 0.8706, 0]], "relaxed_in": "r²SCAN", "before_relaxation": {"source": "a calculated one from the Alexandria database", "space_group": "Ibam", "cell": {"a": 11.104, "b": 11.911, "c": 5.938}, "sites": [["Ca", "8j", 0.2466, 0.1243, 0], ["Zn", "4a", 0, 0, 0.25], ["Zn", "8g", 0, 0.2595, 0.25], ["Zn", "8j", 0.1422, 0.3767, 0], ["Al", "4b", 0.5, 0, 0.25], ["Al", "8j", 0.1312, 0.8708, 0]]}}, "values": {"formation_energy_eV_per_atom": -0.273, "energy_above_hull_meV_per_atom": 49, "cohesive_energy_eV_per_atom": 2.5, "band_gap_eV": 0.0, "states_at_fermi_level_per_eV_per_atom": 0.36, "unenhanced_sommerfeld_coefficient_mJ_per_K2_per_mol_of_atoms": 0.85, "density_g_per_cm3": 4.23, "volume_Å3_per_atom": 19.15, "magnetic_order": "none", "dimensions_of_bonding": 3, "is_polar": false, "nearest_neighbours_Å": {"Zn–Al": 2.5, "Zn–Zn": 2.54, "Ca–Zn": 3.19}, "neighbours": {"Ca": "10 Zn at 3.19 to 3.46 Å and 6 Al at 3.22 to 3.47 Å", "Zn1": "4 Al at 2.56 Å, 4 Zn (2 at 2.97 and 2 at 3.10 Å) and 4 Ca at 3.39 Å [distorted cuboctahedron]", "Zn2": "5 Zn (2 at 2.54, 2 at 2.97 and 1 at 3.10 Å), 3 Al (2 at 2.57 and 1 at 2.84 Å) and 4 Ca (2 at 3.42 and 2 at 3.46 Å) [distorted cuboctahedron]", "Zn3": "3 Al (1 at 2.50 and 2 at 2.59 Å), 2 Zn at 2.54 Å and 4 Ca (1 at 3.19, 1 at 3.20 and 2 at 3.21 Å)", "Al1": "6 Zn (4 at 2.59 and 2 at 2.84 Å), 2 Al at 2.97 Å and 4 Ca at 3.47 Å [distorted cuboctahedron]", "Al2": "5 Zn (1 at 2.50, 2 at 2.56 and 2 at 2.57 Å) and 4 Ca (1 at 3.22, 2 at 3.23 and 1 at 3.27 Å)"}, "lowest_mixture_of_other_formulas": [{"formula": "CaZn2Al2", "space_group": "I4/mmm", "share_of_atoms": 0.75, "formation_energy_eV_per_atom": -0.338, "structure_is_from": "the Materials Project"}, {"formula": "CaZn5", "space_group": "P6/mmm", "share_of_atoms": 0.2, "formation_energy_eV_per_atom": -0.263, "structure_is_from": "the Materials Project"}, {"formula": "CaZn2", "space_group": "Imma", "share_of_atoms": 0.05, "formation_energy_eV_per_atom": -0.318, "structure_is_from": "the Materials Project"}], "energy_above_that_mixture_meV_per_atom": 49}, "notes_on_the_results": {"notes": ["No lower state came from starting with parallel spins."]}, "run_times": {"relaxation_and_ground_state": ["The learned potential PET-MAD, first guess at the structure, which DFT may not use (20 atoms): 11 s on 4 vCPUs (AMD EPYC).", "r²SCAN single point, 2 runs (20 atoms): 32 s (96 k-points, light settings) and 46 s (32 k-points, spin-polarised) on 4 vCPUs (Intel Xeon).", "r²SCAN single point, 3 runs (20 atoms): from 7 s (96 k-points, spin-polarised, light settings) to 28 s (288 k-points) on 16 vCPUs, summing to 61 s.", "r²SCAN relaxation, 2 runs (20 atoms, 5 steps): 15 s (144 k-points) and 46 s (288 k-points) on 16 vCPUs.", "r²SCAN single point with band energies (20 atoms, 144 k-points, bands at 117 k-points): 48 s on 16 vCPUs (Intel Xeon).", "Together these used 51 vCPU-minutes."]}}